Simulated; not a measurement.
{"formula": "C5H7CdCl2N3O3", "space_group": "P-1", "property": "phonon spectrum", "method": {"name": "harmonic phonons by finite displacements in r²SCAN+rVV10", "program": "The DFT code for the forces and phonopy 4.13 for the interpolation, with our own scripts for the force constants and sums", "known_error": "In our tests of r²SCAN on insulators without moments, the highest optical frequency at Γ, without any longitudinal shift, was typically 1.3% from the measured one (91 crystals) and the entropy at 298 K 1.2% (62), with nine in ten within about 6 and 4%, but one soft polar mode was 30% too low."}, "notes": ["The force constants are from frozen waves at 8 distinct wavevectors, on a superlattice that is at least 13 Å across.", "The LO–TO splitting is from Born charges and ε∞ found by perturbation theory with r²SCAN.", "The optical frequencies at Γ are without the shift of the longitudinal modes.", "The sums over the modes are given whether or not the crystal survives to each temperature, and leave out anharmonicity and thermal expansion.", "An instability between the calculated wavevectors could be missed, as could a weak one to a uniform strain.", "The Debye temperature is that of a Debye spectrum with the same mean frequency, and can lie far from the usual one, which rests on the sound waves.", "The dispersion's lines are in the reciprocal axes of the conventional cell, and run from Γ up to the wave that doubles the primitive cell. A point with * is interpolated, which is least sure for the lowest branches, and can make a real mode imaginary. At ζ = 0 the longitudinal modes have their shift for that direction. Only the lowest and the highest modes are listed, and … stands for the rest.", "Wavevectors q are in the reciprocal axes of the conventional cell.", "The remaining notes are on the crystal's structure and ground state.", "The gap in r²SCAN+rVV10 is typically 20 to 30% too narrow, by our tests."], "caution": "Some of these results are doubtful; see the notes after them.", "structure": {"cell": {"a": 6.891, "b": 7.599, "c": 9.967, "alpha": 98.16, "beta": 98.75, "gamma": 110.4}, "sites": [["Cd", "2i", 0.2297, 0.0104, 0.4208], ["C", "2i", 0.1618, 0.9299, 0.1012], ["C", "2i", 0.3099, 0.5438, 0.7732], ["C", "2i", 0.3476, 0.1202, 0.1425], ["C", "2i", 0.4148, 0.6323, 0.6798], ["C", "2i", 0.4497, 0.2105, 0.0417], ["O", "2i", 0.0722, 0.8623, 0.1935], ["O", "2i", 0.1109, 0.8505, 0.9744], ["O", "2i", 0.2155, 0.4689, 0.1038], ["N", "2i", 0.3782, 0.6247, 0.9087], ["N", "2i", 0.3883, 0.1424, 0.9061], ["N", "2i", 0.4181, 0.2007, 0.2755], ["H", "2i", 0.0834, 0.3503, 0.0753], ["H", "2i", 0.1719, 0.4107, 0.7445], ["H", "2i", 0.2181, 0.5409, 0.1927], ["H", "2i", 0.2562, 0.0201, 0.873], ["H", "2i", 0.2975, 0.5599, 0.9829], ["H", "2i", 0.3631, 0.5734, 0.5695], ["H", "2i", 0.4621, 0.209, 0.8359], ["Cl", "2i", -0.0054, 0.2132, 0.4419], ["Cl", "2i", 0.45, 0.7816, 0.3768]], "relaxed_in": "r²SCAN+rVV10", "starting_structure": "a measured one from the Crystallography Open Database"}, "values": {"has_imaginary_modes": null, "highest_frequency_cm-1": 3711, "optical_frequencies_at_gamma_cm-1": [46, 48, 53, 62, 62, 71, 78, 83, 93, 97, 107, 111, 111, 120, 123, 129, 131, 132, 140, 144, 145, 152, 152, 181, 188, 192, 193, 193, 199, 201, 207, 211, 229, 233, 242, 275, 276, 296, 297, 339, 344, 352, 358, 393, 395, 440, 444, 453, 453, 554, 555, 564, 566, 581, 587, 599, 606, 643, 644, 692, 693, 721, 726, 730, 733, 821, 822, 830, 834, 859, 867, 869, 890, 926, 929, 980, 984, 1024, 1028, 1090, 1104, 1113, 1114, 1161, 1163, 1238, 1239, 1283, 1284, 1326, 1326, 1392, 1394, 1449, 1451, 1490, 1491, 1537, 1538, 1568, 1583, 1612, 1622, 1633, 1642, 1644, 1647, 1721, 1742, 2588, 2599, 3055, 3058, 3200, 3200, 3224, 3225, 3393, 3394, 3512, 3513, 3705, 3708], "highest_longitudinal_frequency_at_gamma_cm-1": 3711, "frequencies_at_zone_boundary_cm-1": {"q = (0, 0, 1/2)": [18, 35, 36, 40, 47, 59, 63, 65, 77, 80, 87, 93, 101, 114, 117, 117, 120, 120, 128, 131, 134, 139, 139, 146, 149, 152, 180, 181, 185, 192, 198, 199, 202, 206, 212, 229, 244, 249, 274, 276, 296, 297, 340, 344, 359, 360, 393, 395, 441, 445, 453, 453, 552, 556, 563, 567, 581, 586, 602, 607, 644, 647, 692, 694, 721, 726, 730, 732, 821, 823, 831, 834, 861, 862, 871, 889, 927, 928, 981, 983, 1025, 1028, 1090, 1103, 1112, 1114, 1162, 1164, 1236, 1238, 1283, 1285, 1328, 1328, 1392, 1394, 1449, 1452, 1490, 1491, 1537, 1538, 1569, 1596, 1612, 1621, 1636, 1643, 1644, 1651, 1721, 1757, 2589, 2608, 3055, 3067, 3200, 3200, 3224, 3226, 3395, 3401, 3514, 3515, 3708, 3709], "q = (0, 1/2, 0)": [24, 26, 43, 49, 54, 58, 68, 70, 74, 88, 93, 93, 94, 111, 113, 114, 121, 123, 127, 132, 132, 141, 141, 144, 151, 157, 178, 184, 191, 196, 197, 203, 209, 214, 217, 227, 238, 247, 270, 274, 279, 284, 346, 346, 354, 356, 388, 392, 448, 451, 455, 458, 553, 553, 563, 568, 586, 590, 597, 599, 638, 644, 706, 707, 722, 726, 729, 733, 820, 823, 831, 833, 863, 864, 869, 887, 926, 926, 980, 984, 1027, 1028, 1092, 1104, 1113, 1114, 1163, 1164, 1239, 1240, 1287, 1288, 1330, 1331, 1392, 1396, 1451, 1452, 1488, 1488, 1537, 1539, 1578, 1585, 1611, 1622, 1628, 1643, 1647, 1650, 1723, 1729, 2593, 2629, 3060, 3071, 3200, 3201, 3224, 3226, 3393, 3395, 3514, 3514, 3706, 3708], "q = (1/2, 1/2, 0)": [24, 34, 36, 38, 56, 64, 66, 67, 69, 74, 82, 88, 99, 104, 106, 112, 120, 122, 129, 131, 133, 137, 143, 149, 158, 161, 185, 186, 190, 194, 196, 200, 206, 206, 214, 224, 234, 241, 274, 280, 297, 300, 341, 343, 358, 359, 393, 396, 442, 445, 454, 454, 555, 557, 563, 566, 595, 596, 604, 605, 643, 647, 692, 694, 716, 718, 736, 739, 818, 824, 832, 833, 863, 867, 873, 890, 927, 927, 980, 985, 1026, 1026, 1095, 1104, 1113, 1114, 1162, 1162, 1238, 1238, 1283, 1284, 1327, 1327, 1388, 1397, 1448, 1451, 1491, 1491, 1537, 1539, 1573, 1580, 1616, 1618, 1630, 1642, 1645, 1648, 1727, 1732, 2585, 2602, 3056, 3060, 3200, 3200, 3224, 3226, 3393, 3394, 3513, 3514, 3705, 3708], "q = (1/2, 1/2, 1/2)": [28, 40, 40, 45, 53, 61, 68, 68, 70, 81, 89, 95, 95, 105, 110, 120, 120, 124, 127, 130, 132, 135, 144, 150, 158, 158, 179, 183, 187, 189, 197, 198, 202, 206, 210, 224, 237, 245, 275, 279, 297, 299, 339, 343, 360, 360, 392, 396, 442, 445, 454, 454, 551, 556, 562, 567, 594, 595, 605, 606, 642, 651, 693, 694, 716, 718, 735, 740, 817, 824, 832, 832, 862, 868, 872, 890, 927, 927, 981, 984, 1026, 1027, 1094, 1103, 1112, 1112, 1162, 1163, 1236, 1237, 1283, 1284, 1326, 1331, 1388, 1397, 1448, 1452, 1489, 1491, 1537, 1539, 1576, 1583, 1616, 1616, 1631, 1642, 1646, 1648, 1728, 1734, 2586, 2604, 3058, 3061, 3200, 3200, 3224, 3226, 3395, 3395, 3512, 3515, 3706, 3707], "q = (0, 1/2, 1/2)": [29, 36, 47, 54, 55, 64, 67, 70, 79, 80, 85, 94, 97, 107, 118, 119, 127, 128, 130, 131, 134, 140, 141, 145, 149, 150, 180, 185, 188, 193, 197, 201, 205, 207, 225, 230, 236, 247, 271, 274, 280, 282, 344, 348, 353, 357, 388, 391, 447, 451, 455, 457, 551, 552, 562, 569, 586, 590, 597, 599, 640, 643, 705, 706, 722, 727, 729, 733, 820, 823, 832, 834, 862, 864, 870, 887, 926, 926, 981, 983, 1028, 1029, 1092, 1104, 1114, 1114, 1163, 1164, 1237, 1238, 1287, 1287, 1327, 1333, 1392, 1396, 1452, 1454, 1487, 1489, 1538, 1538, 1578, 1586, 1610, 1622, 1629, 1637, 1648, 1660, 1724, 1729, 2595, 2632, 3059, 3066, 3200, 3200, 3224, 3226, 3395, 3396, 3514, 3515, 3705, 3709], "q = (1/2, 0, 0)": [34, 40, 42, 51, 58, 62, 66, 71, 76, 80, 90, 91, 100, 106, 106, 115, 120, 125, 127, 133, 134, 139, 140, 149, 158, 159, 180, 183, 191, 194, 195, 201, 207, 211, 222, 227, 241, 244, 271, 278, 279, 283, 347, 349, 351, 356, 388, 391, 448, 451, 454, 458, 551, 553, 566, 567, 585, 588, 597, 600, 639, 640, 704, 707, 719, 720, 736, 738, 822, 824, 830, 831, 858, 863, 870, 890, 926, 927, 980, 984, 1025, 1030, 1093, 1103, 1113, 1114, 1162, 1164, 1239, 1239, 1286, 1288, 1327, 1333, 1388, 1399, 1451, 1452, 1488, 1488, 1537, 1539, 1580, 1584, 1615, 1616, 1629, 1634, 1648, 1653, 1722, 1729, 2599, 2617, 3056, 3075, 3200, 3200, 3224, 3225, 3393, 3394, 3513, 3515, 3706, 3706], "q = (1/2, 0, 1/2)": [38, 42, 48, 52, 61, 66, 66, 74, 75, 78, 83, 88, 96, 115, 115, 117, 121, 125, 128, 130, 136, 139, 140, 151, 158, 161, 178, 184, 189, 190, 193, 200, 206, 208, 221, 233, 236, 248, 270, 278, 278, 283, 344, 349, 351, 355, 388, 391, 447, 451, 454, 458, 550, 553, 565, 568, 586, 587, 598, 600, 640, 641, 703, 707, 719, 719, 737, 738, 823, 824, 831, 831, 858, 864, 868, 890, 926, 927, 980, 984, 1026, 1031, 1093, 1103, 1113, 1114, 1163, 1164, 1237, 1238, 1285, 1288, 1328, 1330, 1388, 1399, 1452, 1453, 1487, 1488, 1537, 1540, 1581, 1584, 1616, 1616, 1628, 1632, 1650, 1658, 1722, 1729, 2599, 2622, 3056, 3069, 3200, 3200, 3224, 3226, 3395, 3395, 3512, 3517, 3705, 3707]}, "dispersion_cm-1": {"(ζ, 0, 0)": {"ζ = 0": [0, 0, 0, 46, 48, 53, 62, 62, 71, 78, 83, 93, 101, 109, 111, 112, 120, "…", 3394, 3513, 3515, 3706, 3708], "ζ = 1/4*": [21, 28, 43, 49, 53, 54, 64, 67, 75, 78, 87, 90, 103, 106, 110, "…", 3394, 3513, 3515, 3706, 3708], "ζ = 1/2": [34, 40, 42, 51, 58, 62, 66, 71, 76, 80, 90, 91, 100, 106, 106, "…", 3394, 3513, 3515, 3706, 3707]}, "(0, ζ, 0)": {"ζ = 0": [0, 0, 0, 46, 48, 53, 62, 62, 71, 78, 84, 93, 98, 107, 111, 111, 120, "…", 3394, 3513, 3514, 3708, 3708], "ζ = 1/4*": [17, 21, 42, 48, 52, 53, 60, 70, 73, 80, 87, 93, 97, 110, 111, "…", 3394, 3514, 3514, 3707, 3709], "ζ = 1/2": [24, 26, 43, 49, 54, 58, 68, 70, 74, 88, 93, 93, 94, 111, 113, "…", 3395, 3514, 3514, 3706, 3708]}, "(0, 0, ζ)": {"ζ = 0": [0, 0, 0, 46, 48, 53, 62, 65, 71, 78, 84, 93, 98, 107, 111, 112, 120, "…", 3402, 3513, 3515, 3708, 3709], "ζ = 1/4*": [11, 19, 36, 43, 47, 59, 61, 64, 71, 80, 86, 92, 99, 108, 113, "…", 3401, 3513, 3515, 3708, 3709], "ζ = 1/2": [18, 35, 36, 39, 47, 59, 63, 65, 77, 80, 87, 93, 101, 114, 117, "…", 3401, 3514, 3515, 3708, 3709]}}, "density_of_states": {"bin_width_cm-1": 200, "percent_of_modes": [25, 13, 8, 7, 10, 6, 6, 6, 6, 0, 0, 0, 1, 1, 0, 2, 4, 2, 2]}, "mean_frequency_cm-1": 961, "mean_frequency_by_element_cm-1": {"Cd": 108, "C": 910, "O": 456, "N": 736, "H": 1663, "Cl": 151}, "debye_temperature_of_the_mean_frequency_K": 1843, "widest_gap_cm-1": 828, "branch_groups": [{"branches": 26, "range_cm-1": [0, 166], "kinetic_energy_percent": {"Cl": 26, "O": 24, "Cd": 17, "C": 15, "N": 13}}, {"branches": 12, "range_cm-1": [178, 249], "kinetic_energy_percent": {"Cl": 42, "O": 20, "N": 12, "Cd": 12}}, {"branches": 4, "range_cm-1": [270, 300], "kinetic_energy_percent": {"O": 38, "C": 29, "N": 20, "H": 11}}, {"branches": 4, "range_cm-1": [339, 372], "kinetic_energy_percent": {"H": 49, "O": 28, "N": 13}}, {"branches": 2, "range_cm-1": [388, 397], "kinetic_energy_percent": {"O": 34, "N": 28, "H": 19, "C": 19}}, {"branches": 4, "range_cm-1": [440, 458], "kinetic_energy_percent": {"C": 37, "N": 28, "O": 26}}, {"branches": 4, "range_cm-1": [550, 569], "kinetic_energy_percent": {"C": 40, "N": 22, "O": 19, "H": 18}}, {"branches": 4, "range_cm-1": [581, 607], "kinetic_energy_percent": {"H": 45, "N": 27, "C": 24}}, {"branches": 2, "range_cm-1": [638, 657], "kinetic_energy_percent": {"H": 79}}, {"branches": 2, "range_cm-1": [692, 707], "kinetic_energy_percent": {"N": 40, "C": 28, "H": 18, "O": 13}}, {"branches": 4, "range_cm-1": [716, 740], "kinetic_energy_percent": {"H": 48, "C": 36, "N": 11}}, {"branches": 4, "range_cm-1": [817, 834], "kinetic_energy_percent": {"C": 52, "O": 23, "H": 15}}, {"branches": 3, "range_cm-1": [858, 873], "kinetic_energy_percent": {"H": 75, "C": 18}}, {"branches": 1, "range_cm-1": [887, 890], "kinetic_energy_percent": {"H": 82}}, {"branches": 2, "range_cm-1": [926, 929], "kinetic_energy_percent": {"C": 51, "N": 32}}, {"branches": 2, "range_cm-1": [979, 985], "kinetic_energy_percent": {"H": 73, "C": 27}}, {"branches": 2, "range_cm-1": [1024, 1031], "kinetic_energy_percent": {"H": 56, "N": 32, "C": 11}}, {"branches": 1, "range_cm-1": [1090, 1095], "kinetic_energy_percent": {"H": 90}}, {"branches": 1, "range_cm-1": [1103, 1104], "kinetic_energy_percent": {"H": 80, "C": 10}}, {"branches": 2, "range_cm-1": [1112, 1115], "kinetic_energy_percent": {"H": 49, "C": 34, "N": 16}}, {"branches": 2, "range_cm-1": [1161, 1164], "kinetic_energy_percent": {"C": 48, "H": 24, "N": 18}}, {"branches": 2, "range_cm-1": [1236, 1240], "kinetic_energy_percent": {"H": 45, "C": 33, "N": 16}}, {"branches": 2, "range_cm-1": [1283, 1289], "kinetic_energy_percent": {"N": 39, "H": 33, "C": 27}}, {"branches": 2, "range_cm-1": [1326, 1339], "kinetic_energy_percent": {"C": 58, "H": 27}}, {"branches": 2, "range_cm-1": [1388, 1399], "kinetic_energy_percent": {"C": 65, "O": 23}}, {"branches": 2, "range_cm-1": [1448, 1454], "kinetic_energy_percent": {"H": 50, "C": 36, "N": 11}}, {"branches": 2, "range_cm-1": [1487, 1493], "kinetic_energy_percent": {"C": 51, "H": 38}}, {"branches": 2, "range_cm-1": [1537, 1540], "kinetic_energy_percent": {"C": 53, "N": 34, "H": 12}}, {"branches": 2, "range_cm-1": [1568, 1596], "kinetic_energy_percent": {"H": 45, "C": 30, "N": 21}}, {"branches": 6, "range_cm-1": [1610, 1660], "kinetic_energy_percent": {"C": 45, "H": 41}}, {"branches": 2, "range_cm-1": [1721, 1757], "kinetic_energy_percent": {"H": 50, "C": 27, "N": 22}}, {"branches": 2, "range_cm-1": [2585, 2654], "kinetic_energy_percent": {"H": 90}}, {"branches": 2, "range_cm-1": [3055, 3089], "kinetic_energy_percent": {"H": 94}}, {"branches": 2, "range_cm-1": [3200, 3201], "kinetic_energy_percent": {"H": 91}}, {"branches": 2, "range_cm-1": [3224, 3226], "kinetic_energy_percent": {"H": 91}}, {"branches": 2, "range_cm-1": [3393, 3402], "kinetic_energy_percent": {"H": 96}}, {"branches": 2, "range_cm-1": [3512, 3520], "kinetic_energy_percent": {"H": 90}}, {"branches": 2, "range_cm-1": [3705, 3711], "kinetic_energy_percent": {"H": 94}}], "zero_point_energy_meV_per_atom": 178.7, "vibrational_free_energy_meV_per_atom": {"50 K": 178, "100 K": 177, "200 K": 168, "298 K": 156, "600 K": 93, "1000 K": -30}, "vibrational_entropy_J_per_K_mol_atoms": {"50 K": 1.9, "100 K": 5.0, "200 K": 10.3, "298 K": 14.6, "600 K": 24.7, "1000 K": 34.4}, "isochoric_heat_capacity_J_per_K_mol_atoms": {"50 K": 3.1, "100 K": 6.0, "200 K": 9.4, "298 K": 12.0, "600 K": 17.1, "1000 K": 20.4}, "isochoric_specific_heat_at_298_K_J_per_g_K": 0.738, "mean_on_site_force_constant_N_per_m": {"Cd": 111, "C": 827, "O": 460, "N": 785, "H": 240, "Cl": 57}, "rms_displacement_along_one_axis_at_298_K_Å": null, "rms_displacement_along_one_axis_at_0_K_Å": null, "rms_displacement_by_axis_at_298_K_Å": null}, "ground_state": {"method": "r²SCAN+rVV10", "program": "dft", "energy_above_hull_meV_per_atom": 142, "magnetic_order": "none"}, "notes_on_the_results": {"notes": ["The zone's boundary is listed only where a wave doubles the cell. The softest mode there has 53% of its kinetic energy on Cd and 30% on Cl. H moves furthest.", "A mode at Γ or on the zone's boundary is too soft, beside the calculation's noise, to be sure of its frequency or that it's real, so the displacements are unsettled and may be far off, and the sums at 50 to 200 K are less sure than the rest."]}, "run_times": {"this_property": ["r²SCAN+rVV10 single point, 568 runs: from 10 s (42 atoms, 64 k-points) to 2.0 min (84 atoms, 32 k-points) on 16 vCPUs, summing to 5.1 h.", "r²SCAN DFPT permittivity and Born charges with their ground state (42 atoms, 40 k-points, further k-points of its own for the field's response): 22 s on 16 vCPUs (AMD EPYC).", "phonopy, phonon spectrum and thermal properties from given force constants (42 atoms): 83 s on 4 vCPUs (Intel Xeon).", "phonopy, phonon density of states from given force constants (42 atoms): 24 s on 4 vCPUs (Intel Xeon).", "phonopy, phonon dispersion from given force constants (42 atoms): 2 s on 4 vCPUs (Intel Xeon).", "Together these used 82 vCPU-hours."]}}